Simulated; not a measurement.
{"formula": "Hf2Zr7", "space_group": "P-62m", "property": "plasma frequency and Fermi velocity", "method": {"name": "r²SCAN", "program": "The DFT code and BoltzTraP2 26.3.1", "known_error": "In our tests on 28 metals, its plasma frequencies missed the measured ones by 13% in the median and were mostly too high, most of all in the magnets Fe and FeSn, at 1.7 and 2.6 times the measured."}, "notes": ["BoltzTraP2 interpolated the bands from 240 irreducible k-points. The sums over the Fermi surface are at 300 K, without spin–orbit coupling. The plasma frequency is Drude's, unscreened. All electrons are taken to have one mean free path λ, which isn't calculated. Correlations that make electrons heavier are left out."], "structure": {"cell": {"a": 8.736, "c": 3.147}, "sites": [["Hf", "2c", "1/3", "2/3", 0], ["Zr", "1b", 0, 0, 0.5], ["Zr", "3f", 0.3205, 0, 0], ["Zr", "3g", 0.6513, 0, 0.5]], "relaxed_in": "r²SCAN", "starting_structure": "a calculated one from the Alexandria database"}, "values": {"plasma_frequency_eV": 2.84, "rms_fermi_velocity_1e5_m_per_s": 2.56, "resistivity_times_mean_free_path_1e-16_ohm_m2": 17.4, "lowest_plasma_frequency_eV": 2.58, "highest_plasma_frequency_eV": 2.96, "resistivity_times_mean_free_path_along_best_axis_1e-16_ohm_m2": 15.8, "resistivity_times_mean_free_path_along_worst_axis_1e-16_ohm_m2": 21.6}, "ground_state": {"method": "r²SCAN", "program": "dft", "energy_above_hull_meV_per_atom": 54, "magnetic_order": "none"}, "notes_on_the_results": {"notes": ["The plasma frequency is 2.96 eV in the ab plane and 2.58 along c, with a root mean square of 2.84. On their own k-mesh, these sums have 1.09 states per eV and atom at the Fermi level.", "The resistivity times λ is 15.8 × 10⁻¹⁶ Ω m² in the ab plane and 21.6 along c, with a harmonic mean of 17.4."]}, "run_times": {"this_property": ["r²SCAN single point with band energies (9 atoms, 325 k-points, bands at 48 k-points): 25 s on 4 vCPUs (AMD EPYC).", "r²SCAN single point with band energies, 4 runs (9 atoms, 325 k-points): from 14 s (bands at 110 k-points) to 27 s (bands at 320 k-points) on 16 vCPUs (AMD EPYC), summing to 84 s.", "BoltzTraP2, band interpolation and Boltzmann transport, 3 runs (9 atoms, 11 bands): from 3 s (48 irreducible k-points) to 4 s (240 irreducible k-points) on 4 vCPUs (AMD EPYC), summing to 10 s.", "Together these used 25 vCPU-minutes."]}}